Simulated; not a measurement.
{"formula": "Mg3CdTe4", "space_group": "P-43m", "property": "a dopant's or impurity's charge states, levels and formation energy", "of": {"defect": "Mo on Mg's site"}, "series": ["Guests on Mg's site in Mg3CdTe4 (P-43m)", "Mo on Mg's site in different crystals"], "results": {"r²SCAN+rVV10": {"method": {"name": "r²SCAN+rVV10 supercell at one k-point, searched from several starting structures in PBEsol, corrected for its size, and set against HSE06's band edges, with the energies of the states that are stable or nearly so from a larger supercell of 96 atoms", "program": "VASP 6.6.1 for the supercells and the alignment of the band edges, and our DFT code for the host's permittivities, gap in HSE06 and competing phases, with our own scripts for the search, the relaxations and the size correction", "known_error": "As it's run here, against 33 measured levels of 4d and 5d metals on a site (21 in Si or Ge), this method was 0.18 eV off on average, or 14% of the gap (35% at worst), and mostly too high, where guessing mid-gap is 26% off. Any that it didn't find in the gap (5) count as at its edge. That passed our mark. The tests of the method as it's run here weren't blind: the calculation, and our rules for which values count, were refined after results on those cases had been seen, though nothing was fitted to them. Formation energies were checked only for 8 interstitial 3d metals in Si, and were 0.43 eV (16%) from measured ones on average, and mostly too low.", "formation_energies": "They are VASP's, all lowered by 0.03 eV, which is our DFT code's difference from it on single points at a charge of +1, each with its own elements. That is because VASP's PAW files here are lighter."}, "values": {"host_band_gap_in_HSE06_eV": 2.75, "stable_charges": [2, 1, 0, -1], "transition_levels": [{"charges": "+2/+1", "above_valence_band_eV": 0.75, "below_conduction_band_eV": 2.0}, {"charges": "+1/0", "above_valence_band_eV": 1.39, "below_conduction_band_eV": 1.37}, {"charges": "0/-1", "above_valence_band_eV": 2.2, "below_conduction_band_eV": 0.56}], "formation_energy_with_fermi_level_at_valence_band_top_eV": {"+3": 1.12, "+2": 0.62, "+1": 1.37, "0": 2.76, "-1": 4.96}, "formation_energy_with_fermi_level_in_mid_gap_eV": 2.75, "growth_for_these_energies": {"favours_the_defect": "most", "chemical_potentials_from_elements_at_0_K_eV": {"Mo": -0.03, "Mg": -1.56}, "in_equilibrium_with": ["solid Mo₃Te₄ from the Materials Project", "solid MgMo₆Te₆ (structure by analogy)", "solid MgTe from the Materials Project"]}, "unpaired_electrons": {"+2": 2, "+1": 3, "0": 4, "-1": 5}}, "bader_charges": {"method": "Bader's partition of r²SCAN+rVV10's density in our DFT code, on VASP's structures and spins, in units of e. They are usually much smaller than formal charges.", "by_the_cell's_charge": {"+2": {"guest": 0.97, "atom_that_it_replaces": 1.6, "nearest_neighbours": [{"element": "Te", "count": 4, "mean_charge": -0.92, "in_the_perfect_crystal": -1.36}]}, "+1": {"guest": 0.92, "atom_that_it_replaces": 1.6, "nearest_neighbours": [{"element": "Te", "count": 4, "mean_charge": -1.04, "in_the_perfect_crystal": -1.36}]}, "0": {"guest": 0.79, "atom_that_it_replaces": 1.6, "nearest_neighbours": [{"element": "Te", "count": 4, "mean_charge": -1.14, "in_the_perfect_crystal": -1.36}]}, "−1": {"guest": 0.54, "atom_that_it_replaces": 1.6, "nearest_neighbours": [{"element": "Te", "count": 4, "mean_charge": -1.23, "in_the_perfect_crystal": -1.36}]}}}, "second_code": {"method": "Our DFT code repeated the stable states in r²SCAN+rVV10 as single points on VASP's structures and spins, with its own PAW files and its own energies of the elements. It then searched each for a lower electronic state, with the spin free and the atoms held. The structures, the band edges, any change in a larger supercell and any hydrogen-like estimate are taken from the first calculation, so those aren't checked.", "levels_above_valence_band": {"(+2/+1)": {"VASP_eV": 0.75, "dft_eV": 0.74, "difference_as_percent_of_the_gap": -0.4}, "(+1/0)": {"VASP_eV": 1.39, "dft_eV": 1.39, "difference_as_percent_of_the_gap": -0.1}, "(0/−1)": {"VASP_eV": 2.2, "dft_eV": 2.2, "difference_as_percent_of_the_gap": 0.3}}, "formation_energy_from_the_elements_in_mid_gap": {"VASP_eV": 4.31, "dft_eV": 4.29, "difference_as_percent": -0.6}, "search_by_charge": {"+2": "It found no state more than 0.05 eV lower.", "+1": "It found no state more than 0.05 eV lower.", "0": "It found no state more than 0.05 eV lower.", "−1": "It found no state more than 0.05 eV lower."}}}, "HSE06": {"method": {"name": "HSE06 supercell at one k-point, with the atoms relaxed from where r²SCAN+rVV10 left them after a search in PBEsol, and corrected for its size, with r²SCAN+rVV10's changes of energy in a larger supercell of 96 atoms", "program": "Our DFT code, after the semilocal runs in VASP 6.6.1, with our own scripts for the search, the relaxations and the size correction", "known_error": "As it's run here, against 33 measured levels of 4d and 5d metals on a site (21 in Si or Ge), this method was 0.12 eV off on average, or 10% of the gap (32% at worst), and mostly too high, where guessing mid-gap is 26% off. Any that it didn't find in the gap (6) count as at its edge. That passed our mark. The tests of the method as it's run here weren't blind: the calculation, and our rules for which values count, were refined after results on those cases had been seen, though nothing was fitted to them."}, "values": {"host_band_gap_eV": 2.75, "stable_charges": [2, 1, 0, -1], "transition_levels": [{"charges": "+2/+1", "above_valence_band_eV": 0.54, "below_conduction_band_eV": 2.22}, {"charges": "+1/0", "above_valence_band_eV": 1.19, "below_conduction_band_eV": 1.56}, {"charges": "0/-1", "above_valence_band_eV": 2.17, "below_conduction_band_eV": 0.58}]}}, "DD-RSH-CAM": {"method": {"name": "DD-RSH-CAM supercell at one k-point, with the atoms relaxed from where r²SCAN+rVV10 left them after a search in PBEsol, and corrected for its size, with r²SCAN+rVV10's changes of energy in a larger supercell of 96 atoms", "program": "Our DFT code, after the semilocal runs in VASP 6.6.1, with our own scripts for the search, the relaxations and the size correction", "known_error": "As it's run here, against 31 measured levels of 4d and 5d metals on a site (21 in Si or Ge), this method was 0.17 eV off on average, or 13% of the gap (32% at worst), and mostly too high, where guessing mid-gap is 25% off. Any that it didn't find in the gap (6) count as at its edge. That passed our mark. It gave no value for 2 more. The tests of the method as it's run here weren't blind: the calculation, and our rules for which values count, were refined after results on those cases had been seen, though nothing was fitted to them."}, "values": {"host_band_gap_eV": 3.36, "stable_charges": [2, 1, 0, -1], "transition_levels": [{"charges": "+2/+1", "above_valence_band_eV": 0.6, "below_conduction_band_eV": 2.76}, {"charges": "+1/0", "above_valence_band_eV": 1.33, "below_conduction_band_eV": 2.03}, {"charges": "0/-1", "above_valence_band_eV": 2.43, "below_conduction_band_eV": 0.93}], "capture_of_a_carrier": {"charge_before": 1, "captures": "electron", "zero_phonon_line_eV": 2.03, "relaxation_energy_eV": 0.39, "mean_phonon_energy_meV": 20, "huang_rhys_factor": 19.3, "classical_barrier_to_nonradiative_capture_eV": 1.74, "emission_peak_if_radiative_eV": 1.64, "emission_width_at_300_K_eV": 0.34}}}}, "formation_energy_from_the_elements_in_mid_gap": {"about": "The guest comes from its element at 0 K, and any atom that it replaces returns to its own, so no compound limits their chemical potentials. The Fermi level is in the middle of HSE06's gap, and each method has its own lowest charge there. The elements have r²SCAN's structures and magnetic orders in each method, but for weak moments and moves worth under 0.05 eV, and any change that r²SCAN found in a larger supercell is added in each. Unless it's noted otherwise, the r²SCAN and rev-vdW-DF2 values are VASP's, shifted by our DFT code's difference from it on single points in r²SCAN. The HSE06 value comes from the same code and supercells as its levels, with no dispersion forces. The rev-vdW-DF2 value comes from single points in VASP on r²SCAN's structures and spins, at each charge within 0.5 eV of the lowest in r²SCAN. HSE06's and rev-vdW-DF2's formation energies haven't been checked against measurements. The charge in mid-gap is +1 in r²SCAN+rVV10, 0 in HSE06, +1 in rev-vdW-DF2. HSE06's value rests on elemental Mo, and a hybrid is poorly suited to a metal with partly filled d bands.", "r²SCAN+rVV10": {"program": "VASP, shifted towards our DFT code", "charge": 1, "energy_eV": 4.29}, "HSE06": {"program": "our DFT code", "charge": 0, "energy_eV": 3.86, "by_charge_with_fermi_level_at_valence_band_top_eV": {"+2": 2.14, "+1": 2.67, "0": 3.86, "−1": 6.03}}, "rev-vdW-DF2": {"program": "VASP, shifted towards our DFT code", "charge": 1, "energy_eV": 4.59}, "agreement": {"on_the_sign": "they agree", "spread_eV": 0.73, "spread_as_percent_of_the_mean_size": 17}}, "explaining_quantities": {"about": "These are for the first supercell, and the charges that came out stable, except those whose energy is only an estimate. Each functional relaxes from the last one's structure, and stops once it's predicted to gain under 8 meV more (16 in r²SCAN, after its first step), so distances may be a few hundredths of an Å off its own minimum, or still the last one's. One k-point can split bonds that should be equal, by as much as 6% for a soft centre in a narrow gap, and so a splitting of that size doesn't show a real distortion. A guest's move off its site may be false too. Orbitals are Kohn–Sham ones at the supercell's one k-point, which misses the band edges, and count from that functional's own valence-band top with no correction for the cell's charge, so they aren't transition levels. The nearest atoms needn't all be bonded.", "host_band_edges_on_r²SCAN+rVV10's_structure_with_the_mean_potentials_aligned": {"r²SCAN+rVV10": {"valence_band_top_eV": 0.0, "conduction_band_bottom_eV": 2.4}, "HSE06": {"valence_band_top_eV": -0.29, "conduction_band_bottom_eV": 2.46}}, "host_static_permittivity_in_r²SCAN_principal_values": [7.9, 7.9, 7.9], "r²SCAN+rVV10": {"moments_and_shares": "within VASP's atomic spheres", "nearest_atoms_of_the_replaced_atom_Å": {"Te": [2.79, 2.78, 2.79, 2.79]}, "by_charge": {"+2": {"nearest_atoms_Å": {"Te": [2.67, 2.67, 2.67, 2.67]}, "guest_off_its_site_Å": 0.02, "largest_move_of_a_host_atom_Å": 0.15, "the_cell's_moment_μB": 2, "moment_on_the_guest_μB": 1.78, "highest_filled_orbital": {"eV": -0.17, "percent_on_the_guest": 43}, "lowest_empty_orbital": {"eV": 1.06, "percent_on_the_guest": 68}}, "+1": {"nearest_atoms_Å": {"Te": [2.74, 2.74, 2.74, 2.75]}, "guest_off_its_site_Å": 0.11, "largest_move_of_a_host_atom_Å": 0.15, "the_cell's_moment_μB": 3, "moment_on_the_guest_μB": 2.54, "highest_filled_orbital": {"eV": 0.68, "percent_on_the_guest": 65}, "lowest_empty_orbital": {"eV": 1.31, "percent_on_the_guest": 70}}, "0": {"nearest_atoms_Å": {"Te": [2.78, 2.79, 2.8, 2.82]}, "guest_off_its_site_Å": 0.1, "largest_move_of_a_host_atom_Å": 0.14, "the_cell's_moment_μB": 4, "moment_on_the_guest_μB": 3.18, "highest_filled_orbital": {"eV": 1.25, "percent_on_the_guest": 71}, "lowest_empty_orbital": {"eV": 1.71, "percent_on_the_guest": 73}}, "-1": {"nearest_atoms_Å": {"Te": [2.85, 2.85, 2.85, 2.85]}, "guest_off_its_site_Å": 0.01, "largest_move_of_a_host_atom_Å": 0.08, "the_cell's_moment_μB": 5, "moment_on_the_guest_μB": 3.7, "highest_filled_orbital": {"eV": 1.79, "percent_on_the_guest": 78}, "lowest_empty_orbital": {"eV": 3.21, "percent_on_the_guest": 4}}}}, "HSE06": {"moments_and_shares": "Hirshfeld's and Voronoi's, in our DFT code", "nearest_atoms_of_the_replaced_atom_Å": {"Te": [2.79, 2.78, 2.79, 2.79]}, "by_charge": {"+2": {"nearest_atoms_Å": {"Te": [2.64, 2.64, 2.64, 2.64]}, "guest_off_its_site_Å": 0.01, "largest_move_of_a_host_atom_Å": 0.16, "the_cell's_moment_μB": 2, "moment_on_the_guest_μB": 1.78, "highest_filled_orbital": {"eV": -0.27, "percent_on_the_guest": 17}, "lowest_empty_orbital": {"eV": 1.52, "percent_on_the_guest": 48}}, "+1": {"nearest_atoms_Å": {"Te": [2.69, 2.7, 2.71, 2.71]}, "guest_off_its_site_Å": 0.12, "largest_move_of_a_host_atom_Å": 0.19, "the_cell's_moment_μB": 3, "moment_on_the_guest_μB": 2.57, "highest_filled_orbital": {"eV": 0.51, "percent_on_the_guest": 40}, "lowest_empty_orbital": {"eV": 1.84, "percent_on_the_guest": 51}}, "0": {"nearest_atoms_Å": {"Te": [2.78, 2.79, 2.79, 2.8]}, "guest_off_its_site_Å": 0.03, "largest_move_of_a_host_atom_Å": 0.16, "the_cell's_moment_μB": 4, "moment_on_the_guest_μB": 3.35, "highest_filled_orbital": {"eV": 0.97, "percent_on_the_guest": 48}, "lowest_empty_orbital": {"eV": 2.33, "percent_on_the_guest": 55}}, "-1": {"no_atom_moved_in_this_functional": true, "nearest_atoms_Å": {"Te": [2.85, 2.85, 2.85, 2.85]}, "guest_off_its_site_Å": 0.01, "largest_move_of_a_host_atom_Å": 0.08, "the_cell's_moment_μB": 5, "moment_on_the_guest_μB": 4.03, "highest_filled_orbital": {"eV": 1.71, "percent_on_the_guest": 58}, "lowest_empty_orbital": {"eV": 3.66, "percent_on_the_guest": 2}}}}, "DD-RSH-CAM": {"moments_and_shares": "Hirshfeld's and Voronoi's, in our DFT code", "nearest_atoms_of_the_replaced_atom_Å": {"Te": [2.78, 2.78, 2.78, 2.78]}, "by_charge": {"+2": {"nearest_atoms_Å": {"Te": [2.62, 2.62, 2.63, 2.63]}, "guest_off_its_site_Å": 0.01, "largest_move_of_a_host_atom_Å": 0.17, "the_cell's_moment_μB": 2, "moment_on_the_guest_μB": 1.9, "highest_filled_orbital": {"eV": -0.36, "percent_on_the_guest": 5}, "lowest_empty_orbital": {"eV": 2.02, "percent_on_the_guest": 46}}, "+1": {"nearest_atoms_Å": {"Te": [2.71, 2.71, 2.72, 2.73]}, "guest_off_its_site_Å": 0.13, "largest_move_of_a_host_atom_Å": 0.18, "the_cell's_moment_μB": 3, "moment_on_the_guest_μB": 2.71, "highest_filled_orbital": {"eV": 0.25, "percent_on_the_guest": 31}, "lowest_empty_orbital": {"eV": 2.35, "percent_on_the_guest": 51}}, "0": {"nearest_atoms_Å": {"Te": [2.81, 2.81, 2.82, 2.83]}, "guest_off_its_site_Å": 0.07, "largest_move_of_a_host_atom_Å": 0.15, "the_cell's_moment_μB": 4, "moment_on_the_guest_μB": 3.47, "highest_filled_orbital": {"eV": 0.78, "percent_on_the_guest": 41}, "lowest_empty_orbital": {"eV": 2.93, "percent_on_the_guest": 56}}, "-1": {"nearest_atoms_Å": {"Te": [2.87, 2.87, 2.87, 2.87]}, "guest_off_its_site_Å": 0.01, "largest_move_of_a_host_atom_Å": 0.09, "the_cell's_moment_μB": 5, "moment_on_the_guest_μB": 4.14, "highest_filled_orbital": {"eV": 1.57, "percent_on_the_guest": 54}, "lowest_empty_orbital": {"eV": 4.3, "percent_on_the_guest": 1}}}}}, "structure": {"host": {"relaxed_in": "r²SCAN+rVV10", "relaxed_by": "our DFT code", "cell": {"a": 6.458}, "sites": [["Mg", "3c", 0, 0.5, 0.5], ["Cd", "1a", 0, 0, 0], ["Te", "4e", 0.2529, 0.2529, 0.2529]], "starting_structure": "an ordered model of a disordered alloy, made by putting other elements into a structure from the Materials Project or the Crystallography Open Database and relaxing it with the learned potential PET-OMat"}, "defect_in_r²SCAN+rVV10": {"supercell_vectors_Å": [[6.458, -6.458, 6.458], [6.458, -6.458, -6.458], [6.458, 12.917, 0.0]], "the_16_nearest_atoms_from_the_guest_by_charge_Å": {"+2": [["Te", 1.55, 1.54, 1.53], ["Te", -1.54, -1.55, 1.53], ["Te", -1.54, 1.54, -1.55], ["Te", 1.54, -1.55, -1.54], ["Mg", -3.24, -0.09, -3.24], ["Mg", 3.25, 0.08, -3.24], ["Mg", -3.25, 3.26, 0.06], ["Mg", -3.27, 0.05, 3.24], ["Mg", -3.27, -3.25, -0.08], ["Mg", 3.25, -3.27, 0.06], ["Mg", 3.28, -0.06, 3.24], ["Mg", 3.28, 3.24, -0.08], ["Cd", -0.08, 3.3, 3.27], ["Cd", 0.13, 3.28, -3.28], ["Cd", -0.12, -3.3, -3.28], ["Cd", 0.09, -3.32, 3.27]], "+1": [["Te", 1.62, 1.49, 1.62], ["Te", -1.64, -1.45, 1.63], ["Te", -1.73, 1.62, -1.38], ["Te", 1.75, -1.59, -1.4], ["Cd", -0.05, -3.16, -3.04], ["Cd", 0.05, 3.19, -3.04], ["Mg", -3.3, -0.01, -3.11], ["Mg", 3.31, 0.05, -3.12], ["Cd", 0.0, -3.18, 3.29], ["Mg", -3.28, -3.19, 0.07], ["Cd", 0.0, 3.21, 3.29], ["Mg", 3.28, 3.23, 0.07], ["Mg", 3.34, -3.28, 0.18], ["Mg", 3.29, -0.05, 3.35], ["Mg", -3.3, 0.09, 3.36], ["Mg", -3.34, 3.32, 0.18]], "0": [["Te", 1.73, -1.65, -1.42], ["Te", -1.73, 1.67, -1.42], ["Te", 1.68, 1.6, 1.58], ["Te", -1.69, -1.6, 1.6], ["Cd", -0.01, -3.19, -3.06], ["Cd", 0.0, 3.2, -3.07], ["Mg", -3.27, 0.01, -3.09], ["Mg", 3.26, 0.0, -3.1], ["Cd", 0.04, 3.19, 3.26], ["Cd", -0.05, -3.19, 3.27], ["Mg", 3.23, -0.02, 3.29], ["Mg", 3.28, 3.26, 0.06], ["Mg", -3.24, 0.02, 3.3], ["Mg", -3.29, -3.25, 0.07], ["Mg", 3.32, -3.3, 0.14], ["Mg", -3.33, 3.3, 0.15]], "-1": [["Te", 1.65, -1.63, -1.65], ["Te", -1.66, -1.65, 1.63], ["Te", 1.66, 1.65, 1.63], ["Te", -1.66, 1.64, -1.65], ["Mg", 3.2, 0.02, 3.22], ["Mg", 3.2, -3.21, -0.03], ["Mg", -3.2, -0.01, 3.22], ["Mg", -3.21, 3.22, -0.03], ["Mg", -3.21, -3.23, 0.01], ["Mg", 3.2, 3.24, 0.01], ["Mg", 3.21, -0.01, -3.24], ["Mg", -3.22, 0.02, -3.24], ["Cd", -0.02, -3.24, 3.23], ["Cd", 0.01, 3.24, 3.23], ["Cd", -0.06, 3.25, -3.27], ["Cd", 0.05, -3.25, -3.27]]}}}, "notes": {"on all the methods": ["Charges from +4 to −2 were calculated, in a supercell of 48 atoms whose images lie 11.2 Å apart. There, at one mean-value k-point, away from Γ, VASP relaxed 48 defect structures with PBEsol, and then, with r²SCAN+rVV10, the best at each charge that the defect held. A relaxation stops, often at its first step in the second functional, once it is predicted to gain under 4 meV more in the first or 8 meV in the second (16 after its first step), and that gain is counted. One that runs out of steps may have up to 50 meV left. The size correction (after Kumagai and Oba) uses a static permittivity of 7.9. Of the structures in PBEsol, 16 began from random distortions, at charges of +2, +1, 0 and −1. Where PBEsol left other forms near the best there, the lowest few were relaxed in r²SCAN+rVV10 too. Last, two in PBEsol began from the best structure of a nearby charge. That stage found no clearly lower state that is counted. Afterwards the best structure was relaxed again in r²SCAN+rVV10 with another net moment: 4 μB at 0. Such starting structures were picked by the spins that a hybrid or a second code had found in a first pass, by close d orbitals, or by the next charge's new spin. That gave a lower state, in the first supercell by 0.57 eV at 0 (from 2 to 4 μB).", "Only the nearest neighbours are listed, so longer bonds may be left out.", "Every value leaves out spin–orbit coupling, which in r²SCAN+rVV10 narrows the host's gap by 0.26 eV (11%).", "The host was relaxed with its symmetry kept. On a coarser k-mesh that both codes took, VASP's gap with the supercell's PAW files differs from our DFT code's in HSE06 by −0.081 eV (−3.0%), and in DD-RSH-CAM by −0.085 eV (−2.5%). The conduction-band bottom is set by our DFT code's gap, so depths below it from VASP's cells would change by as much against VASP's own.", "DD-RSH-CAM's share of exact exchange comes from the electronic permittivity in r²SCAN, and wasn't made self-consistent. Fitted to the screening in the random-phase approximation on r²SCAN's bands, its inverse range is 1.11 Å⁻¹.", "The search can still miss a lower structure. In 91 settled defects of a random sample, twelve further random starting structures at each charge that they held lowered the least energy at some Fermi level by over 0.1 eV in 11, in r²SCAN's first supercell. The median of those falls was 0.4 eV (17% of the gap), and the largest 1.9 eV. Counting unstable charges too, 27 of 424 states fell by over 0.1 eV. This record's values include no such further random structures.", "To scale any error here, 0.1 eV is 3.6% of this crystal's gap in HSE06. The tests and other runs of ours that the methods' notes cite mostly used earlier builds of the programs."], "on r²SCAN+rVV10": ["Aligned by the mean electrostatic potential, HSE06's valence-band top lies 0.29 eV below r²SCAN+rVV10's, and its conduction-band bottom 0.06 eV above r²SCAN+rVV10's, whose gap is 2.40 eV with the supercell's settings. Unless it is said below, a deep level stays put while those edges move, so its depth changes by that edge's shift.", "With r²SCAN+rVV10, VASP also relaxed the states that are stable or nearly so in a larger supercell, of 96 atoms whose images lie 15.8 Å apart, and corrected them likewise. That changed their energies by −0.05 eV at +2, 0.00 eV at +1, −0.01 eV at 0 and −0.01 eV at −1. The results include those changes, while the structures and the relaxation that follows a capture are the first cell's. Any other charge takes the change of the nearest one that was repeated. Counting from the valence-band top, the first cell alone gave (+2/+1) at 0.71 eV; (+1/0) at 1.40 eV; (0/−1) at 2.20 eV.", "At a charge of +2, with two unpaired electrons and 92% of the atoms' spin on one Mo, it has 4 Te at 2.67 Å, where Mg had 4 Te at 2.79 Å. At a charge of +1, with three unpaired electrons and 93% of the atoms' spin on one Mo, it has 4 Te at 2.74 Å, where Mg had 4 Te at 2.79 Å. At a charge of 0, with four unpaired electrons and 95% of the atoms' spin on one Mo, it has 4 Te at 2.78 to 2.82 Å, where Mg had 4 Te at 2.79 Å. At a charge of −1, with five unpaired electrons and 95% of the atoms' spin on one Mo, it has 4 Te at 2.85 Å, where Mg had 4 Te at 2.79 Å.", "These energies put the crystal 1 meV per atom above its competing phases of other formulas, which is within the functional's error, so it is taken as level with them, which narrows the chemical potentials' range or fixes them.", "Of that relaxation, 0.09 eV is the correction for the cell's size, mostly for the ions' polarisation beyond it. The motion and its forces are only those within the cell. By the forces that set off that motion, the phonons' mean energy is 21 meV, and so the Huang–Rhys factor is 14. That makes the band 0.18 eV wide at half its height in the cold, and 0.30 eV at 300 K. The two states' parabolas cross 1.0 eV up, which is the classical barrier to capture without light. Any error in HSE06's gap passes into these energies. Stiff modes rule the phonons' mean energy, so the Huang–Rhys factor is a lower bound. This isn't the light of a transition within Mo's own d or f shells, which wasn't calculated. In our tests of an earlier version of this method in GaN, emission peaks were 0.15 to 0.9 eV too low, or 4 to 26% of its gap.", "Where Mo has a partly filled d or f shell, its levels are less sure, since r²SCAN misplaces such a shell.", "With the Fermi level at the valence-band top, the formation energy is 1.95 eV at a charge of +4. By these runs that charge is never stable, and in a larger cell the defect may not keep it.", "The size correction reaches 1.8 eV in the first supercell, so the energy at a charge of +3 is less sure. HSE06 often makes so wide a gap too narrow, by a few tenths of an eV or, in the widest, by over 2 eV, so levels may lie further from one edge or both than is given, and one just inside the true gap may be missed. The edges' error also passes into the formation energies of charged states, and of those with a shallow or localised carrier.", "The chemical potentials rest on energies at 0 K in r²SCAN+rVV10, by our DFT code, of the elements, the host and any competing phases, each relaxed within its symmetry and searched for lower magnetic states in small cells. Those phases were picked from lists of known and predicted crystals by earlier calculations and learned potentials' estimates, so one may have been missed. Unmeasured cells that seem to be only the host with a little of the guest weren't counted.", "The potentials depend on a compound of which our lists have no measured structure. If it isn't really so stable, the defect would usually cost less."], "on HSE06": ["Our DFT code then relaxed the perfect cell and eight of the defect's structures in HSE06, on the same lattice but without dispersion forces. The perfect cell's atoms hardly moved. The valence-band top and the gap of 2.75 eV are HSE06's by our DFT code for the crystal's own cell, whose atoms were relaxed likewise, but on a k-mesh and with its symmetry kept. That hardly changed the gap.", "At each structure's end our DFT code searched for a lower electronic state, with the net spin free. The atoms were held in that search, so it can miss a state that is lower only once they have moved. For the states that count it found none more than 0.03 eV lower.", "With r²SCAN+rVV10, VASP also relaxed the states that are stable or nearly so in a larger supercell, of 96 atoms whose images lie 15.8 Å apart, and corrected them likewise. That changed their energies by −0.05 eV at +2, 0.00 eV at +1, −0.01 eV at 0 and −0.01 eV at −1. HSE06 wasn't run in that cell, and its energies at those charges are given the same changes. Any other charge takes the change of the nearest one that was repeated.", "At a charge of +2, with two unpaired electrons and 89% of the atoms' spin on one Mo, it has 4 Te at 2.64 Å, where Mg had 4 Te at 2.79 Å. At a charge of +1, with three unpaired electrons and 85% of the atoms' spin on one Mo, it has 4 Te at 2.70 Å, where Mg had 4 Te at 2.79 Å. At a charge of 0, with four unpaired electrons and 84% of the atoms' spin on one Mo, it has 4 Te at 2.79 Å, where Mg had 4 Te at 2.79 Å. At a charge of −1, with five unpaired electrons and 81% of the atoms' spin on one Mo, it has 4 Te at 2.85 Å, where Mg had 4 Te at 2.79 Å.", "The defect's own relaxation in HSE06 gained 0.05 eV at +4, 0.04 eV at +3, 0.02 eV at +2, 0.01 eV at +1, 0.02 eV at 0 and 0.00 eV at −1.", "Of that relaxation, 0.09 eV is the correction for the cell's size, mostly for the ions' polarisation beyond it. The motion and its forces are only those within the cell. By the forces that set off that motion, the phonons' mean energy is 20 meV, and so the Huang–Rhys factor is 19. That makes the band 0.20 eV wide at half its height in the cold, and 0.34 eV at 300 K. The two states' parabolas cross 0.94 eV up, which is the classical barrier to capture without light. Any error in HSE06's gap passes into these energies. Stiff modes rule the phonons' mean energy, so the Huang–Rhys factor is a lower bound. This isn't the light of a transition within Mo's own d or f shells, which wasn't calculated. This hybrid's light, as it's calculated here, wasn't checked against measurement.", "Where Mo has a partly filled d or f shell, its levels are less sure, since its starting structures and spins come from semilocal functionals, and a hybrid too can misplace such a shell.", "HSE06 often makes so wide a gap too narrow, by a few tenths of an eV or, in the widest, by over 2 eV, so levels may lie further from one edge or both than is given, and one just inside the true gap may be missed."], "on DD-RSH-CAM": ["Our DFT code then relaxed the perfect cell and eight of the defect's structures in DD-RSH-CAM, on the same lattice but without dispersion forces. The perfect cell's atoms moved by up to 0.01 Å, which gained 0.00 eV, and the defect's structures were given the same moves beforehand. The valence-band top and the gap of 3.36 eV are DD-RSH-CAM's by our DFT code for the crystal's own cell, whose atoms were relaxed likewise, but on a k-mesh and with its symmetry kept. That narrowed the gap by 0.01 eV. DD-RSH-CAM's share of exact exchange falls from 100% at short range to 18% at long range, which is the inverse of the crystal's electronic permittivity, and is half way between at 0.4 Å.", "At each structure's end our DFT code searched for a lower electronic state, with the net spin free. The atoms were held in that search, so it can miss a state that is lower only once they have moved. For the states that count it found none more than 0.03 eV lower.", "With r²SCAN+rVV10, VASP also relaxed the states that are stable or nearly so in a larger supercell, of 96 atoms whose images lie 15.8 Å apart, and corrected them likewise. That changed their energies by −0.05 eV at +2, 0.00 eV at +1, −0.01 eV at 0 and −0.01 eV at −1. DD-RSH-CAM wasn't run in that cell, and its energies at those charges are given the same changes. Any other charge takes the change of the nearest one that was repeated.", "As the Fermi level rises through the gap, the defect's charge goes from +2 to +1, then 0, then −1. (+2/+1) lies 0.60 eV above the valence-band top and 2.76 eV below the conduction-band bottom. (+1/0) lies 1.33 eV above the valence-band top and 2.03 eV below the conduction-band bottom. (0/−1) lies 2.43 eV above the valence-band top and 0.93 eV below the conduction-band bottom.", "That puts (+2/+1) 2.00 eV, (+1/0) 1.37 eV and (0/−1) 0.56 eV below HSE06's conduction-band bottom.", "At a charge of +2, with two unpaired electrons and 94% of the atoms' spin on one Mo, it has 4 Te at 2.63 Å, where Mg had 4 Te at 2.78 Å. At a charge of +1, with three unpaired electrons and 90% of the atoms' spin on one Mo, it has 4 Te at 2.72 Å, where Mg had 4 Te at 2.78 Å. At a charge of 0, with four unpaired electrons and 87% of the atoms' spin on one Mo, it has 4 Te at 2.81 Å, where Mg had 4 Te at 2.78 Å. At a charge of −1, with five unpaired electrons and 83% of the atoms' spin on one Mo, it has 4 Te at 2.87 Å, where Mg had 4 Te at 2.78 Å.", "The defect's own relaxation in DD-RSH-CAM gained 0.09 eV at +4, 0.03 eV at +3, 0.01 eV at +2, 0.01 eV at +1, 0.02 eV at 0 and 0.01 eV at −1.", "At a charge of +1 the defect can capture an electron from the conduction-band bottom, which frees 2.03 eV. The atoms then move, by 4.1 amu^½ Å in mass-weighted distance, and give 0.39 eV to phonons, so the emission peaks at 1.64 eV. Of that relaxation, 0.09 eV is the correction for the cell's size, mostly for the ions' polarisation beyond it. The motion and its forces are only those within the cell. By the forces that set off that motion, the phonons' mean energy is 20 meV, and so the Huang–Rhys factor is 19. That makes the band 0.21 eV wide at half its height in the cold, and 0.34 eV at 300 K. The two states' parabolas cross 1.7 eV up, which is the classical barrier to capture without light. Any error in DD-RSH-CAM's gap passes into these energies. Stiff modes rule the phonons' mean energy, so the Huang–Rhys factor is a lower bound. This isn't the light of a transition within Mo's own d or f shells, which wasn't calculated. This hybrid's light, as it's calculated here, wasn't checked against measurement.", "Where Mo has a partly filled d or f shell, its levels are less sure, since its starting structures and spins come from semilocal functionals, and a hybrid too can misplace such a shell."]}, "run_times": ["HSE06 single point, with a search for lower states, in our DFT code, 2 runs (48 atoms): 160 to 527 s each on 8 vCPUs (AMD EPYC).", "HSE06 relaxation, with a search for lower states, in our DFT code, 9 runs (48 atoms): 78 to 2,749 s each on 8 vCPUs (AMD EPYC, Intel Xeon).", "HSE06 band edges of the host in our DFT code (8 atoms): 6 s on 16 vCPUs (AMD EPYC).", "HSE06 relaxation of the host's own cell in our DFT code (8 atoms): 12 s on 8 vCPUs (Intel Xeon).", "HSE06 band edges of the host in our DFT code (8 atoms): 13 s on 8 vCPUs (Intel Xeon).", "DD-RSH-CAM single point, with a search for lower states, in our DFT code, 2 runs (48 atoms): 216 to 1,465 s each on 8 vCPUs (AMD EPYC, Intel Xeon).", "DD-RSH-CAM relaxation, with a search for lower states, in our DFT code, 9 runs (48 atoms): 153 to 4,484 s each on 8 vCPUs (AMD EPYC, Intel Xeon).", "DD-RSH-CAM band edges of the host in our DFT code (8 atoms): 9 s on 16 vCPUs (AMD EPYC).", "DD-RSH-CAM relaxation of the host's own cell in our DFT code (8 atoms): 51 s on 8 vCPUs (Intel Xeon).", "DD-RSH-CAM band edges of the host in our DFT code (8 atoms): 52 s on 8 vCPUs (Intel Xeon).", "HSE06 single point of a reference in our DFT code, 2 runs (1 to 2 atoms): 11 to 17 s each on 8 vCPUs (AMD EPYC).", "r²SCAN+rVV10 single point, with a search for lower states, in our DFT code, 5 runs (48 atoms): 79 to 312 s each on 8 vCPUs (AMD EPYC, Intel Xeon).", "r²SCAN+rVV10 single point of a reference in our DFT code, 2 runs (1 to 2 atoms): 4 to 5 s each on 8 vCPUs (AMD EPYC, Intel Xeon)."]}